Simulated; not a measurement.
{"formula": "AuAl1.476Ga0.524", "space_group": "Fm-3m", "property": "random alloy", "of": {"alloy": "Au(Al1-xGax)2", "x": 0.262}, "method": {"name": "r²SCAN on a special quasirandom cell of 63 atoms, at 0 K and without the entropy of mixing", "program": "The DFT code, and icet 4.0 for the arrangement", "known_error": "We have no test on such alloys, and in our tests on eight alloys of two metals, the mixing energy missed the measured or fitted one by 17 meV per atom on average, and by 48 in Cu–Au."}, "notes": ["Neither end member was found to have moments, and the cell was calculated without spin.", "The distances are means over each shared site's 4 nearest atoms.", "The formation energy is relative to fcc Au, α-Ga and fcc Al."], "values": {"mixing_energy_meV_per_atom": 3.1, "interaction_parameter_eV_per_shared_site": 0.024, "formation_energy_eV_per_atom": -0.412, "density_g_per_cm3": 8.32, "volume_Å3_per_atom": 18.19, "volume_above_vegards_law_percent": -0.6, "mean_nearest_neighbour_distances_Å": {"Au–Al": 2.6, "Au–Ga": 2.63}}, "structure": {"cell": {"a": 6.021}, "sites": [["Au", "4a", 0, 0, 0], [{"Al": 0.738, "Ga": 0.262}, "8c", 0.25, 0.25, 0.25]], "relaxed_in": "r²SCAN", "starting_structure": "one between the relaxed AuAl2 and AuGa2, both begun in the structure of AuAl2, which is a measured one from the Crystallography Open Database"}, "ground_state": {"method": "r²SCAN", "program": "dft", "energy_above_hull_meV_per_atom": 3}, "notes_on_the_results": {"notes": ["The mixing energy takes the end members on the cell's own k-points, and would be 3.2 meV per atom with them on their usual meshes. In our tests on small cells of metals, the k-points left errors of up to 4 meV per atom in the mixing energy.", "The structure is the supercell's average, in AuAl2's symmetry, and the atoms lie up to 0.05 Å from its sites. A learned potential took the relaxation's first steps, and DFT finished it."]}, "run_times": {"this_property": ["r²SCAN single point, 4 runs (3 atoms): from 3 s (8×8×8 k-mesh, light settings) to 5 s (6×6×6 k-mesh, spin-polarised) on 4 vCPUs (AMD EPYC), summing to 15 s.", "r²SCAN relaxation, 2 runs (3 atoms): 6 s (9×9×9 k-mesh, 5 steps) and 7 s (16×16×16 k-mesh, 4 steps) on 4 vCPUs (AMD EPYC).", "r²SCAN single point with band energies (3 atoms, 9×9×9 k-mesh, bands at 145 k-points): 4 s on 4 vCPUs (AMD EPYC).", "r²SCAN single point with density of states (3 atoms, 14×14×14 k-mesh): 5 s on 4 vCPUs (AMD EPYC).", "r²SCAN+SOC single point with density of states (3 atoms, 14×14×14 k-mesh): 4 s on 16 vCPUs (AMD EPYC).", "The learned potential PET-MAD, first guess at the structure, which DFT may not use (3 atoms): 16 s on 4 vCPUs (AMD EPYC).", "r²SCAN single point, 5 runs (3 atoms): from 5 s (8×8×8 k-mesh, light settings) to 39 s (2,100 k-points) on 4 vCPUs (Intel Xeon), summing to 62 s.", "r²SCAN single point, 2 runs: 15 s (3 atoms, 2,100 k-points) and 4.6 min (63 atoms, 100 k-points) on 16 vCPUs (Intel Xeon).", "r²SCAN relaxation, 2 runs (3 atoms, 5 steps): 8 s (9×9×9 k-mesh) and 18 s (16×16×16 k-mesh) on 4 vCPUs (Intel Xeon).", "r²SCAN relaxation (63 atoms, 48 k-points, 4 steps): 3.4 min on 16 vCPUs (Intel Xeon).", "r²SCAN single point with band energies (3 atoms, 9×9×9 k-mesh, bands at 132 k-points): 5 s on 4 vCPUs (Intel Xeon).", "The learned potential PET-MAD, relaxations of the shaken end members, with the choice of their supercell (63 atoms): 31 s on 4 vCPUs (AMD EPYC).", "icet and the learned potential PET-MAD, search for a special quasirandom structure, and its relaxation to start DFT from (63 atoms): 28 s on 4 vCPUs (AMD EPYC).", "Together these used 2.5 vCPU-hours.", "Of these, the runs added for a random alloy's supercell (methods run: r²SCAN, a learned potential) used 2.4 vCPU-hours.", "A calculation may also rest on runs that weren't added for it.", "Its runs, timed or not, include those on its pure end members."]}}